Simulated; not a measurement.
{"formula": "GdPt4In", "space_group": "F-43m", "property": "plasma frequency and Fermi velocity", "method": {"name": "r²SCAN", "program": "The DFT code and BoltzTraP2 26.3.1", "known_error": "In our tests on 28 metals, its plasma frequencies missed the measured ones by 13% in the median and were mostly too high, most of all in the magnets Fe and FeSn, at 1.7 and 2.6 times the measured."}, "notes": ["BoltzTraP2 interpolated the bands from 72 irreducible k-points. The sums over the Fermi surface are at 300 K, without spin–orbit coupling. The plasma frequency is Drude's, unscreened. All electrons are taken to have one mean free path λ, which isn't calculated. Correlations that make electrons heavier are left out.", "These are the figures of the magnetic order that is given, and can change much with that order.", "The remaining notes are on the crystal's structure and ground state.", "r²SCAN can choose the wrong magnetic order in a metal."], "caution": "The crystal's structure or ground state is in some doubt; see the notes after the results.", "values": {"plasma_frequency_eV": 3.57, "rms_fermi_velocity_1e5_m_per_s": 3.98, "resistivity_times_mean_free_path_1e-16_ohm_m2": 16.2, "spin_polarisation_of_current_percent": 6}, "structure": {"cell": {"a": 7.606}, "sites": [["Gd", "4a", 0, 0, 0], ["Pt", "16e", 0.6245, 0.6245, 0.6245], ["In", "4c", 0.25, 0.25, 0.25]], "relaxed_in": "r²SCAN", "starting_structure": "a calculated one from the Materials Project"}, "ground_state": {"method": "r²SCAN", "program": "dft", "energy_above_hull_meV_per_atom": 9, "magnetic_order": "ferromagnetic", "kind_of_order_is_decided_in_this_method": false}, "notes_on_the_results": {"notes": ["The mean plasma frequency is 2.60 eV for the majority spin and 2.44 eV for the minority spin, which add in squares. In these sums the two spins have 0.29 and 0.27 states per eV and atom, with root-mean-square velocities of 4.02 and 3.94 × 10⁵ m/s. With one relaxation time, the current's spin polarisation is 6%, in favour of the majority spin.", "The remaining notes are on the crystal's structure and ground state.", "The magnetic order is undecided, since the lowest states are too close to rank with confidence."]}, "run_times": {"this_property": ["r²SCAN single point with band energies, 2 runs (6 atoms, 1,024 k-points, spin-polarised): 27 s (bands at 35 k-points) and 27 s (bands at 72 k-points) on 4 vCPUs (AMD EPYC).", "r²SCAN single point with band energies (6 atoms, 1,024 k-points, bands at 320 k-points, spin-polarised): 30 s on 16 vCPUs (AMD EPYC).", "BoltzTraP2, band interpolation and Boltzmann transport, 2 runs (6 atoms, 6 bands): 9 s (72 irreducible k-points) and 12 s (35 irreducible k-points) on 4 vCPUs (AMD EPYC).", "Together these used 13 vCPU-minutes."]}}